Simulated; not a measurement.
{"formula": "Ta2Se3S6", "space_group": "P-1", "property": "electric field gradients and quadrupole couplings", "method": {"name": "r²SCAN+rVV10", "program": "dft", "known_error": "In our tests on 74 crystals, 83 quadrupole couplings of various elements lay typically 10% from the measured ones, and within 25% four times in five, though small ones can be far off."}, "notes": ["The gradients are for atoms at rest. Vzz is the tensor's principal value of largest size. A coupling is the size of eQVzz/h, for the isotope's tabulated quadrupole moment Q (Stone, IAEA, INDC(NDS)-0833, 2021). A site's number counts its element's sites in the structure's order.", "Spin–orbit coupling is left out, which can move the gradients at and beside Ta. In our tests it moved some heavy elements' by next to nothing, and Bi's in Bi₂Se₃ by over half."], "caution": "The crystal's structure or ground state is in some doubt; see the notes after the results.", "structure": {"cell": {"a": 6.125, "b": 6.225, "c": 16.832, "alpha": 82.53, "beta": 87.18, "gamma": 61.82}, "sites": [["Ta", "2i", 0.1948, 0.1158, 0.4989], ["Ta", "2i", 0.3036, 0.3877, 0.9969], ["Se", "2i", 0.0428, 0.4721, 0.7039], ["Se", "2i", 0.3163, 0.0681, 0.7508], ["Se", "2i", 0.3303, 0.9354, 0.2017], ["S", "2i", 0.0001, 0.611, 0.0873], ["S", "2i", 0.122, 0.8983, 0.4101], ["S", "2i", 0.1445, 0.4764, 0.5746], ["S", "2i", 0.3736, 0.6679, 0.9105], ["S", "2i", 0.3576, 0.9709, 0.0688], ["S", "2i", 0.4846, 0.2024, 0.4203]], "relaxed_in": "r²SCAN+rVV10", "starting_structure": "a calculated one from the Alexandria database"}, "values": {"sites": {"Ta1": {"Vzz_1e21_V_per_m2": -11.8, "asymmetry": 0.48, "isotope": "181Ta", "quadrupole_coupling_size_MHz": 901, "highest_NQR_line_MHz": 188}, "Ta2": {"Vzz_1e21_V_per_m2": 11.5, "asymmetry": 0.69, "isotope": "181Ta", "quadrupole_coupling_size_MHz": 881, "highest_NQR_line_MHz": 179}, "Se1": {"Vzz_1e21_V_per_m2": -62.3, "asymmetry": 0.4}, "Se2": {"Vzz_1e21_V_per_m2": -56.9, "asymmetry": 0.41}, "Se3": {"Vzz_1e21_V_per_m2": -66.2, "asymmetry": 0.4}, "S1": {"Vzz_1e21_V_per_m2": 1.98, "asymmetry": 0.6, "Vzz_axis": "at 52° to its shortest bond (to Ta)", "isotope": "33S", "quadrupole_coupling_size_MHz": 3.33, "highest_NQR_line_MHz": 1.76}, "S2": {"Vzz_1e21_V_per_m2": 2.19, "asymmetry": 0.51, "Vzz_axis": "at 76° to its shortest bond (to Ta)", "isotope": "33S", "quadrupole_coupling_size_MHz": 3.68, "highest_NQR_line_MHz": 1.92}, "S3": {"Vzz_1e21_V_per_m2": 19.2, "asymmetry": 0.27, "Vzz_axis": "towards a neighbouring Se", "isotope": "33S", "quadrupole_coupling_size_MHz": 32.2, "highest_NQR_line_MHz": 16.3}, "S4": {"Vzz_1e21_V_per_m2": -2.19, "asymmetry": 0.66, "Vzz_axis": "at 30° to its shortest bond (to Ta)", "isotope": "33S", "quadrupole_coupling_size_MHz": 3.67, "highest_NQR_line_MHz": 1.96}, "S5": {"Vzz_1e21_V_per_m2": 18.8, "asymmetry": 0.34, "Vzz_axis": "towards a neighbouring Se", "isotope": "33S", "quadrupole_coupling_size_MHz": 31.6, "highest_NQR_line_MHz": 16.1}, "S6": {"Vzz_1e21_V_per_m2": 3.04, "asymmetry": 0.28, "Vzz_axis": "at 80° to its shortest bond (to Ta)", "isotope": "33S", "quadrupole_coupling_size_MHz": 5.11, "highest_NQR_line_MHz": 2.59}}}, "ground_state": {"method": "r²SCAN+rVV10", "program": "dft", "energy_above_hull_meV_per_atom": 86, "magnetic_order": "none"}, "notes_on_the_results": {"notes": ["By Löwdin's projections, S3's p orbital along the axis of Vzz holds 1.13 electrons, and the two across it 1.63 each on average; S5's p orbital along the axis of Vzz holds 1.14 electrons, and the two across it 1.63 each on average; S6's p orbital along the axis of Vzz holds 1.46 electrons, and the two across it 1.51 each on average. These counts move charge from anions to cations, so they compare only between sites with like neighbours, and to about 0.03 electron. In our tests such counts followed large changes of a gradient, but not always those of about 10%.", "The remaining notes are on the crystal's structure and ground state.", "At its size, the gap in r²SCAN+rVV10 is typically 20 to 40% too narrow, by our tests, and can be under half the real one."]}, "run_times": {"this_property": ["r²SCAN+rVV10 single point with electric field gradients (22 atoms, 72 k-points): 26 s on 16 vCPUs (AMD EPYC).", "r²SCAN+rVV10 single point (22 atoms, 72 k-points): 39 s on 16 vCPUs (AMD EPYC).", "Together these used 17 vCPU-minutes."]}}